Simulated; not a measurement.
{"formula": "KBiMo2O8", "space_group": "P-3m1", "property": "refractive index and optical absorption", "method": {"name": "r²SCAN by independent particles, moved to HSE06's gap, without excitons, local fields, phonons or spin–orbit coupling", "program": "dft", "known_error": "In our tests on 54 crystals with direct gaps over 1.2 eV, it missed the refractive index measured below the gap by 3% on average, while Abbe numbers were about a quarter too high, and absorption near the edge was often only half the measured."}, "notes": ["If p, d or f levels of Bi form a band edge, spin–orbit coupling mixes them, which can shrink the spread between polarisations.", "The onsets share the error of HSE06's gap. In our tests on 35 oxides of early transition metals to which it gave over 4 eV, HSE06's gap was always wider than the measured one, mostly an edge of absorption, by 1.0 eV on average.", "The remaining notes are on the crystal's structure and ground state.", "With spin–orbit coupling a gap in r²SCAN is usually too narrow, so it needn't be nearer the real one than the gap without."], "caution": "Some of these results are doubtful; see the notes after them.", "structure": {"cell": {"a": 6.001, "c": 7.475}, "sites": [["K", "1a", 0, 0, 0], ["Bi", "1b", 0, 0, 0.5], ["Mo", "2d", "1/3", "2/3", 0.2229], ["O", "2d", "1/3", "2/3", -0.007], ["O", "6i", 0.1707, 0.8293, 0.2994]], "relaxed_in": "r²SCAN", "starting_structure": "a calculated one from the Alexandria database"}, "values": {"refractive_index_at_long_wavelengths": 1.92, "electronic_permittivity": 3.69, "refractive_index_at_589_nm": 1.98, "refractive_index_at_589_nm_by_polarisation": {"across c": 1.98, "along c": 1.99}, "birefringence_at_long_wavelengths": 0.017, "birefringence_at_589_nm": 0.008, "abbe_number": 22, "onset_of_direct_absorption_at_1_per_μm_eV": 4.64, "onset_above_band_gap_eV": 0.07, "onset_of_direct_absorption_at_10_per_μm_eV": 4.67, "direct_absorption_at_589_nm_per_μm": 0, "efficiency_of_an_ideal_solar_cell_0.5_μm_thick_by_direct_absorption_percent": 0.0}, "ground_state": {"method": "r²SCAN", "program": "dft", "energy_above_hull_meV_per_atom": 50, "magnetic_order": "none"}, "notes_on_the_results": {"notes": ["Every transition is moved up by 0.80 eV, which makes the least direct gap 4.64 eV, as in HSE06. The band gap in HSE06 is 4.57 eV, and without phonons nothing is absorbed between the two.", "The transition across r²SCAN's least direct gap, at H, is allowed: its Kane energy 2|p|²/m is 2.71 eV, as a mean over polarisations (4.1 across c and 0.00 along c). That is summed over the 2 transitions within about 0.03 eV of the lowest.", "Some polarisation reaches 1 per μm at 4.64 eV, and at 4.75 eV all of them do, a spread of 0.11 eV. By axis, it is first reached at 4.64 eV across c and 4.75 eV along c.", "Up to 12 eV, the mean ε₂, smoothed by 0.1 eV, has peaks of 3.9 at 4.9 eV, 6.2 at 6.0 eV, 5.0 at 8.7 eV and 3.4 at 9.8 eV.", "Spin–orbit coupling, which is left out, narrows the least direct gap by 0.62 eV, and may move the onsets by as much.", "The remaining notes are on the crystal's structure and ground state.", "The crystal lies 50 meV per atom above another structure of this formula, one built by analogy with a form of RbBiMo₂O₈, in space group P2_1/c.", "Without spin–orbit coupling, a wide gap in r²SCAN of an oxide of Bi is typically within about 10% of the measured edge of absorption."]}, "run_times": {"this_property": ["HSE06 single point with band energies (12 atoms, 18 k-points, bands at 2 k-points): 16 s on 16 vCPUs (Intel Xeon).", "r²SCAN single point with independent-particle optics (12 atoms, 100 k-points, 106 bands, k·p interpolation between the k-points): 76 s on 4 vCPUs (Intel Xeon).", "r²SCAN single point with independent-particle optics (12 atoms, 100 k-points, 1 k-point for the optics, 35 empty bands): 26 s on 4 vCPUs (Intel Xeon).", "Together these used 11 vCPU-minutes."]}}